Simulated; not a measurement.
{"formula": "Ba3WO6", "space_group": "C2/m", "property": "point defect", "of": {"defect": "O vacancy", "site_is_one_of": [["O", "4i", 0.2951, 0, 0.1988], ["O", "8j", 0.0583, 0.2774, 0.3519]]}, "method": {"name": "r²SCAN supercell at one k-point, searched from several starting structures in PBEsol, corrected for its size, and set against HSE06's band edges", "program": "VASP 6.6.1, with our DFT code for the band edges and the permittivity, and pydefect 0.10.1 for the correction", "known_error": "Seven anion vacancies' levels were 0.6 eV from measured ones on average; formation energies were 0.5 eV off for Schottky and Frenkel pairs, nearly all in halides, and a like calculation of neutral oxygen vacancies was 0.8 eV off."}, "notes": ["Charges from +2 to 0 were calculated, in a supercell of 60 atoms whose images lie 10.5 Å apart. There, at one mean-value k-point, away from Γ, VASP relaxed five defect structures with PBEsol, and then, with r²SCAN, the best at each charge that the defect held. A relaxation stops, often at its first step in the second functional, once it is predicted to gain under 4 meV more in the first or 8 meV in the second, and that gain is counted. One that runs out of steps may have up to 50 meV left. The size correction (after Kumagai and Oba) uses a static permittivity of 18 to 38 by axis.", "The band edges are HSE06's, by our DFT code, 4.0 eV apart. Aligned by the mean electrostatic potential, HSE06's valence-band top lies 0.71 eV below r²SCAN's, and its conduction-band bottom 0.36 eV above r²SCAN's, whose gap is 2.95 eV with the supercell's settings. These values leave out spin–orbit coupling, which narrows the ground state's gap by 0.02 eV. Unless it is said below, a deep level stays put while those edges move, so its depth changes by that edge's shift.", "The remaining notes are on the crystal's structure and ground state.", "In a wide-gap oxide of Ti, V, Nb, Ta, Mo or W, the gap in r²SCAN is typically 0 to 15% below the measured edge of absorption, by our tests."], "caution": "Some of these results are doubtful; see the notes after them.", "values": {"stable_charges": null, "transition_levels": null, "formation_energy_with_fermi_level_at_valence_band_top_eV": null, "formation_energy_with_fermi_level_in_mid_gap_eV": null}, "structure": {"cell": {"a": 10.536, "b": 6.11, "c": 6.317, "beta": 123.55}, "sites": [["Ba", "2a", 0, 0, 0], ["Ba", "4i", 0.2435, 0, 0.7283], ["W", "2d", 0, 0.5, 0.5], ["O", "4i", 0.2951, 0, 0.1988], ["O", "8j", 0.0583, 0.2774, 0.3519]], "relaxed_in": "r²SCAN", "starting_structure": "a calculated one from the Alexandria database"}, "ground_state": {"method": "r²SCAN", "program": "our DFT code", "energy_above_hull_meV_per_atom": 30, "magnetic_order": "none"}, "notes_on_the_results": {"notes": ["The defect's levels aren't settled, since at a charge of 0 the whole cell rearranged. Started from the same rearrangement, the perfect supercell falls by 1.06 eV in PBEsol, so at the search's rough settings the crystal itself isn't stable.", "The study goes on without counting those runs of the defect, so none of the numbers below is settled. That leaves no calculated state at a charge of 0, though one there may be stable. It may lie far lower, so any formation energy below may be far too high, and any charge beyond those that were calculated is a guess. As the Fermi level rises through the gap, the defect's charge goes from +2 to +1, then 0. (+2/+1) lies 3.24 eV above the valence-band top and 0.78 eV below the conduction-band bottom: its electron traps itself on a single W (one with 5 O neighbours). That comes from the closed shell's own orbital, counted from the band edge, which avoids the self-interaction that spreads such a carrier. This level moves with that edge, so HSE06's shift is no part of its depth. (+1/0) isn't settled: at a charge of 0, a state that holds its electron may be missing. It isn't known whether the defect can turn negative.", "At a charge of +2, its nearest W (at first 1.93 Å away) moves about 0.2 Å outwards. At a charge of +1 the defect has the trapped electron. 60% of its orbital is on one W, with 26% in all on three O nearby. The W's 5 bonds to O, of 1.80 to 1.89 Å, lengthen by between 0.00 and 0.08 Å.", "Formation energy, not settled: −1.43 eV with the Fermi level in mid-gap (−5.45 eV at the valence-band top and 1.79 eV or less at the conduction-band bottom), under the conditions of growth that favour the defect most, with a chemical potential, counted from the element at 0 K, of −4.19 eV for O, in equilibrium with elemental W, solid BaO from the Materials Project and solid Ba₂WO₅ from the Materials Project. Under the conditions that favour it least, it costs 3.09 eV more. Where the energy is below zero, the defect would form until it had moved the Fermi level. These energies put the crystal 3 meV per atom above its competing phases of other formulas, which is within the functional's error, so it is taken as level with them, which narrows the chemical potentials' range or fixes them.", "At a charge of +1 the defect can capture a hole from the valence-band top, which frees 3.24 eV. Its luminescence isn't settled, since its levels aren't, so these numbers are only for information. The atoms then move, by 4.4 amu^½ Å in mass-weighted distance, and give 1.18 eV to phonons, so the emission peaks at 2.06 eV. Of that relaxation, 0.31 eV is the correction for the cell's size, mostly for the ions' polarisation beyond it. The motion and its forces are only those within the cell. By the forces that set off that motion, the phonons' mean energy is 60 meV, and so the Huang–Rhys factor is 20. That makes the band 0.63 eV wide at half its height in the cold, and 0.69 eV at 300 K. The two states' parabolas cross 0.90 eV up, which is the classical barrier to capture without light. Any error in HSE06's gap passes into these energies.", "At a charge of 0 at least one starting structure didn't settle, or rearranged the whole cell, and is left out. It didn't settle on every site, so a lower one may have been missed. Not every starting structure settled in the search for a distortion that traps an electron at a charge of +2, so a lower state at a charge of +1 may have been missed.", "These further numbers aren't settled. A state at a charge of 0 isn't counted, since the whole cell rearranged. If it is counted, then by r²SCAN's own states, at +2, +1 and 0, without the trapped one, the metastable (+1/0) lies 1.75 eV below the conduction-band bottom, and (+2/0) lies 1.18 eV below the conduction-band bottom. A rearranged cell's energy may include the 1.06 eV that the perfect supercell gains too. At a charge of +1 the search for a trapped electron found one that is bound by 2.13 eV, but its atoms hadn't come to rest.", "The remaining notes are on the crystal's structure and ground state.", "The crystal lies 30 meV per atom above another structure of this formula, one built by analogy with a form of Sr₃WO₆, in space group P1."]}, "run_times": {"this_property": ["Our DFT code, r²SCAN single point (10 atoms, 48 k-points): 6 s on 4 vCPUs (AMD EPYC).", "Our DFT code, HSE06 single point with band energies (10 atoms, 3×3×3 k-mesh, bands at 5 k-points): 37 s on 16 vCPUs (AMD EPYC).", "Our DFT code, r²SCAN single point with band energies (10 atoms, 5×5×5 k-mesh, bands at 4 k-points): 9 s on 4 vCPUs (AMD EPYC).", "Our DFT code, r²SCAN DFPT Γ-point phonons, permittivity and Born charges with their ground state (10 atoms, 48 k-points, further k-points of its own for the field's response): 24 s on 16 vCPUs (AMD EPYC).", "pydefect, finite-size charge corrections, 12 runs: 2 to 5 s each on 4 vCPUs, summing to 33 s.", "Its runs, timed or not, include those on the perfect crystal, and any on an element, but not those behind its hull of competing phases."]}}